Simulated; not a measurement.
{"formula": "GaSnSe", "space_group": "R-3m", "property": "one free layer's structure and bands, and the energy to peel it off the crystal", "method": {"name": "r²SCAN+rVV10", "program": "dft", "known_error": "In our tests its exfoliation energies lay within the wide scatter of measurements for three crystals and 35% under the one measurement for a fourth, and of gapless layers only graphene has been compared, whose work function it put 0.3 eV too low."}, "notes": ["The layer's values leave out spin–orbit coupling.", "The shortest contact between the crystal's layers is Se–Se.", "The layer was relaxed with about 14 Å of vacuum between its images, keeping its symmetry, and wasn't tested for distortions or unstable vibrations. Its cell is converged to about 0.3% by its stress, with any steps made between relaxations in fixed cells.", "The space group and the ground state are the bulk crystal's, as are the sizes of the errors in the later notes, though their warnings about the method hold for the layer too."], "caution": "Some of these results are doubtful; see the notes after them.", "structure": {"free_layer": {"layer_group_in_its_standard_setting": "p-3m1", "cell": {"a": 4.086, "b": 4.086, "gamma": 120.0}, "columns": ["element", "x", "y", "height_Å"], "atoms": [["Ga", 0.3333, 0.6667, -3.268], ["Ga", 0.6667, 0.3333, 3.268], ["Sn", 0.3333, 0.6667, -0.657], ["Sn", 0.6667, 0.3333, 0.657], ["Se", 0.0, 0.0, -4.241], ["Se", 0.0, 0.0, 4.241]], "relaxed_in": "r²SCAN+rVV10"}, "bulk_crystal": {"cell": {"a": 4.086, "c": 35.032}, "sites": [["Ga", "6c", 0, 0, 0.2603], ["Sn", "6c", 0, 0, 0.1856], ["Se", "6c", 0, 0, 0.3787]], "relaxed_in": "r²SCAN+rVV10", "starting_structure": "a guess, made by putting other elements into a structure that a learned potential had relaxed, and scaling its cell"}}, "values": {"exfoliation_energy_meV_per_Å2": 15.4, "exfoliation_energy_meV_per_atom": 37, "exfoliation_energy_from_a_better_stacking_meV_per_Å2": 16.3, "layer_band_gap_eV": 0.0, "layer_band_overlap_eV": 0.27, "layer_work_function_eV": 4.41, "layer_magnetic_order": "none", "layer_thickness_between_outermost_nuclei_Å": 8.48, "layer_strain_when_freed_percent": 0.0, "layer_spacing_in_the_crystal_Å": 11.68, "shortest_contact_between_layers_Å": 3.96}, "ground_state": {"method": "r²SCAN+rVV10", "program": "dft", "energy_above_hull_meV_per_atom": 189, "magnetic_order": "none"}, "notes_on_the_results": {"notes": ["By an estimate from runs of rigid layers, the crystal would gain 0.9 meV/Å² by sliding its layers to another stacking.", "The layer's bands overlap only slightly, and the method makes gaps too narrow, so the real layer may have one.", "The remaining notes are on the crystal's structure and ground state.", "The crystal's relaxation moved far from the starting structure."]}, "run_times": {"this_property": ["r²SCAN+rVV10 single point, 5 runs (6 atoms, 1,176 k-points): 16 to 22 s each on 16 vCPUs (AMD EPYC), summing to 1.7 min.", "r²SCAN+rVV10 single point, 2 runs (6 atoms, 196 k-points, cell with vacuum): 14 to 17 s each on 4 vCPUs (AMD EPYC).", "r²SCAN+rVV10 relaxation in a fixed cell, 2 runs (6 atoms, 196 k-points, cell with vacuum, 5 steps): 8 to 11 s each on 16 vCPUs (AMD EPYC).", "r²SCAN+rVV10 single point with band energies, 3 runs (6 atoms, 196 k-points, cell with vacuum): from 11 s (bands at 81 k-points) to 19 s (bands at 331 k-points) on 16 vCPUs (AMD EPYC), summing to 43 s.", "r²SCAN+rVV10 single point with band energies (6 atoms, 196 k-points, bands at 21 k-points, cell with vacuum): 16 s on 4 vCPUs (AMD EPYC).", "Together these used 46 vCPU-minutes."]}}